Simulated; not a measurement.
{"formula": "Zn2TeO5", "space_group": "C2/c", "property": "phonon spectrum", "method": {"name": "harmonic phonons by finite displacements in r²SCAN", "program": "The DFT code for the forces and phonopy 4.13 for the interpolation, with our own scripts for the force constants and sums", "known_error": "In our tests of r²SCAN on insulators without moments, the highest optical frequency at Γ, without any longitudinal shift, was typically 1.3% from the measured one (91 crystals) and the entropy at 298 K 1.2% (62), with nine in ten within about 6 and 4%, but one soft polar mode was 30% too low."}, "notes": ["The force constants are from frozen waves at 12 distinct wavevectors, on a superlattice that is at least 14 Å across.", "The LO–TO splitting is from Born charges and ε∞ found by perturbation theory with r²SCAN.", "The optical frequencies at Γ are without the shift of the longitudinal modes.", "The sums over the modes are given whether or not the crystal survives to each temperature, and leave out anharmonicity and thermal expansion.", "An instability between the calculated wavevectors could be missed, as could a weak one to a uniform strain.", "The Debye temperature is that of a Debye spectrum with the same mean frequency, and can lie far from the usual one, which rests on the sound waves.", "The dispersion's lines are in the reciprocal axes of the conventional cell, and run from Γ up to the wave that doubles the primitive cell. A point with * is interpolated, which is least sure for the lowest branches, and can make a real mode imaginary. At ζ = 0 the longitudinal modes have their shift for that direction.", "Wavevectors q are in the reciprocal axes of the conventional cell.", "The values leave out spin–orbit coupling.", "The remaining notes are on the crystal's structure and ground state.", "The gap of an oxide of Zn, Cd, In or tetravalent Sn in r²SCAN is often half the real one."], "structure": {"cell": {"a": 10.284, "b": 5.198, "c": 7.172, "beta": 111.28}, "sites": [["Zn", "8f", 0.1408, 0.4835, 0.2378], ["Te", "4a", 0, 0, 0], ["O", "4e", 0, 0.8287, 0.25], ["O", "8f", 0.0823, 0.3157, 0.4611], ["O", "8f", 0.178, 0.1466, 0.1374]], "relaxed_in": "r²SCAN", "starting_structure": "a calculated one from the Alexandria database"}, "values": {"has_imaginary_modes": false, "highest_frequency_cm-1": 779, "optical_frequencies_at_gamma_cm-1": [89, 97, 105, 121, 124, 134, 138, 139, 168, 183, 187, 190, 230, 232, 239, 247, 258, 274, 286, 286, 292, 318, 343, 352, 356, 358, 383, 430, 435, 470, 503, 515, 524, 543, 568, 606, 606, 620, 630, 658, 669, 709, 728, 735, 743], "highest_longitudinal_frequency_at_gamma_cm-1": 779, "frequencies_at_zone_boundary_cm-1": {"q = (1, 0, 0)": [54, 80, 81, 104, 108, 108, 119, 135, 144, 149, 166, 167, 171, 180, 203, 211, 212, 231, 264, 270, 272, 277, 284, 289, 315, 337, 351, 354, 386, 415, 419, 432, 474, 505, 511, 539, 545, 575, 600, 602, 656, 667, 680, 685, 701, 739, 744, 758], "q = (1/2, 1/2, 0)": [58, 75, 80, 102, 102, 115, 116, 125, 129, 141, 143, 164, 183, 190, 211, 228, 228, 245, 246, 263, 264, 272, 273, 285, 317, 321, 332, 373, 383, 414, 416, 447, 493, 500, 534, 539, 552, 576, 600, 620, 639, 653, 670, 681, 714, 733, 741, 745], "q = (0, 0, 1/2)": [60, 60, 81, 81, 109, 109, 121, 121, 143, 143, 169, 169, 176, 176, 201, 201, 240, 240, 247, 247, 275, 275, 304, 304, 337, 337, 355, 355, 394, 394, 470, 470, 474, 474, 534, 534, 551, 551, 615, 615, 630, 630, 676, 676, 735, 735, 743, 743], "q = (1, 0, 1/2)": [70, 70, 87, 87, 114, 114, 133, 133, 146, 146, 154, 154, 180, 180, 209, 209, 235, 235, 252, 252, 286, 286, 294, 294, 319, 319, 368, 368, 399, 399, 431, 431, 476, 476, 527, 527, 556, 556, 616, 616, 653, 653, 675, 675, 735, 735, 744, 744], "q = (1/2, 1/2, 1/2)": [86, 88, 97, 101, 110, 111, 124, 127, 132, 139, 161, 167, 171, 186, 206, 219, 227, 236, 245, 254, 256, 259, 294, 308, 320, 333, 350, 352, 399, 406, 437, 442, 469, 484, 532, 543, 558, 564, 614, 617, 646, 657, 666, 684, 718, 725, 741, 743]}, "dispersion_cm-1": {"(ζ, 0, 0)": {"ζ = 0": [0, 0, 0, 89, 105, 110, 124, 125, 134, 138, 139, 168, 183, 187, 219, 232, 233, 239, 258, 261, 274, 286, 286, 293, 318, 343, 353, 356, 358, 416, 430, 435, 470, 503, 524, 538, 543, 568, 606, 610, 620, 630, 658, 689, 728, 735, 743, 779], "ζ = 1/2*": [40, 51, 91, 95, 97, 104, 120, 124, 136, 148, 150, 171, 177, 186, 203, 222, 229, 233, 262, 264, 282, 283, 283, 290, 315, 339, 353, 355, 371, 418, 422, 435, 471, 505, 516, 540, 542, 572, 602, 604, 640, 650, 664, 688, 723, 733, 741, 771], "ζ = 1": [54, 80, 81, 104, 108, 108, 119, 135, 144, 149, 166, 167, 171, 180, 203, 211, 212, 231, 264, 270, 272, 277, 284, 289, 315, 337, 351, 354, 386, 415, 419, 432, 474, 505, 511, 539, 545, 575, 600, 602, 656, 667, 680, 685, 701, 739, 744, 758]}, "(0, ζ, 0)": {"ζ = 0": [0, 0, 0, 89, 97, 105, 121, 126, 138, 138, 139, 183, 187, 189, 190, 230, 236, 239, 247, 270, 286, 286, 287, 292, 318, 343, 352, 356, 363, 383, 430, 435, 503, 515, 518, 524, 568, 603, 606, 606, 620, 630, 669, 697, 709, 728, 743, 753], "ζ = 1/2*": [58, 76, 87, 92, 106, 121, 124, 126, 129, 129, 143, 166, 189, 191, 193, 218, 233, 240, 252, 261, 264, 274, 279, 284, 315, 327, 329, 377, 377, 411, 420, 446, 490, 501, 531, 538, 555, 581, 597, 619, 635, 659, 669, 684, 727, 727, 736, 741], "ζ = 1": [54, 80, 81, 104, 108, 108, 119, 135, 144, 149, 166, 167, 171, 180, 203, 211, 212, 231, 264, 270, 272, 277, 284, 289, 315, 337, 351, 354, 386, 415, 419, 432, 474, 505, 511, 539, 545, 575, 600, 602, 656, 667, 680, 685, 701, 739, 744, 758]}, "(0, 0, ζ)": {"ζ = 0": [0, 0, 0, 89, 97, 105, 125, 130, 134, 138, 139, 168, 183, 187, 190, 232, 232, 239, 258, 274, 283, 286, 286, 312, 318, 343, 356, 358, 367, 430, 435, 470, 476, 503, 524, 526, 543, 568, 606, 620, 630, 633, 658, 696, 728, 735, 743, 744], "ζ = 1/4*": [29, 40, 78, 91, 97, 101, 120, 126, 129, 147, 154, 170, 175, 181, 198, 217, 237, 246, 254, 257, 269, 290, 293, 309, 328, 343, 355, 356, 375, 414, 451, 470, 474, 493, 526, 537, 540, 563, 609, 619, 629, 632, 664, 689, 731, 735, 743, 743], "ζ = 1/2": [60, 60, 81, 81, 109, 109, 121, 121, 143, 143, 169, 169, 176, 176, 201, 201, 240, 240, 247, 247, 275, 275, 304, 304, 337, 337, 355, 355, 394, 394, 470, 470, 474, 474, 534, 534, 551, 551, 615, 615, 630, 630, 676, 676, 735, 735, 743, 743]}}, "density_of_states": {"bin_width_cm-1": 40, "percent_of_modes": [0, 3, 10, 10, 7, 7, 9, 6, 5, 4, 4, 4, 3, 6, 2, 5, 6, 3, 7, 0]}, "mean_frequency_cm-1": 360, "mean_frequency_by_element_cm-1": {"Zn": 169, "Te": 255, "O": 457}, "debye_temperature_of_the_mean_frequency_K": 690, "widest_gap_cm-1": 0, "zero_point_energy_meV_per_atom": 66.9, "vibrational_free_energy_meV_per_atom": {"50 K": 67, "100 K": 65, "200 K": 55, "298 K": 38, "600 K": -50, "1000 K": -222}, "vibrational_entropy_J_per_K_mol_atoms": {"50 K": 1.4, "100 K": 5.2, "200 K": 13.2, "298 K": 20.1, "600 K": 35.0, "1000 K": 47.1}, "isochoric_heat_capacity_J_per_K_mol_atoms": {"50 K": 3.2, "100 K": 8.2, "200 K": 15.1, "298 K": 18.9, "600 K": 23.0, "1000 K": 24.2}, "isochoric_specific_heat_at_298_K_J_per_g_K": 0.448, "mean_on_site_force_constant_N_per_m": {"Zn": 144, "Te": 715, "O": 231}, "rms_displacement_along_one_axis_at_298_K_Å": {"Zn": 0.089, "Te": 0.061, "O": 0.086}, "rms_displacement_along_one_axis_at_0_K_Å": {"Zn": 0.044, "Te": 0.029, "O": 0.056}, "rms_displacement_by_axis_at_298_K_Å": {"Zn": {"a": 0.088, "b": 0.083, "c": 0.098}, "Te": {"a": 0.065, "b": 0.061, "c": 0.059}, "O": {"a": 0.09, "b": 0.082, "c": 0.088}}}, "ground_state": {"method": "r²SCAN", "program": "dft", "energy_above_hull_meV_per_atom": 20, "magnetic_order": "none"}, "notes_on_the_results": {"notes": ["The zone's boundary is listed only where a wave doubles the cell. The softest mode there has 57% of its kinetic energy on Zn, 29% on Te and 14% on O, and moves the atoms mostly along c. Zn moves furthest.", "The spectrum has no gap wider than 6 cm⁻¹."]}, "run_times": {"this_property": ["r²SCAN single point (16 atoms, 144 k-points): 20 s on 4 vCPUs (AMD EPYC).", "r²SCAN single point, 229 runs: from 8 s (16 atoms, 144 k-points) to 6.6 min (96 atoms, 24 k-points) on 16 vCPUs, summing to 3.3 h.", "r²SCAN DFPT permittivity and Born charges with their ground state (16 atoms, 100 k-points, further k-points of its own for the field's response): 40 s on 16 vCPUs (AMD EPYC).", "phonopy, phonon spectrum and thermal properties from given force constants (16 atoms): 11 s on 4 vCPUs (AMD EPYC).", "phonopy, phonon density of states from given force constants (16 atoms): 5 s on 4 vCPUs (AMD EPYC).", "phonopy, phonon dispersion from given force constants (16 atoms): 2 s on 4 vCPUs (AMD EPYC).", "Together these used 53 vCPU-hours."]}}